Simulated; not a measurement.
{"formula": "RhPb", "space_group": "P6/mmm", "property": "optical response and colour of a metal", "method": {"name": "r²SCAN", "program": "dft", "known_error": "In our tests on 21 metals, its reflectance near 633 nm missed the measured one by 4 percentage points in the median, but by 19 to 28 in copper, TiN and AuAl₂, and in an earlier test by 38 in VN."}, "notes": ["The spectrum is that of independent particles, without local fields or spin–orbit coupling. The free electrons' damping isn't calculated, but taken as 0.1 eV. The transitions between bands are smeared by 0.1 eV, and their lifetimes, which would smooth peaks and dips, are left out.", "A reflectance is a flat surface's at normal incidence, and the colour is that of its mirror reflection in daylight. They and ε are means over polarisations. The film is free-standing and has that mean ε, and the sunlight is AM1.5G. The sphere is far smaller than the wavelength, and a value for a range is a mean over photon energy.", "The lowest plasmon is taken as the first energy at which ε₁ rises through zero with an ε₂ under 2, or under 5 if that zero is sharp. The strongest peak of energy loss can lie far higher. Over 8 eV ε₁ often grazes zero, so the plasmon can be many eV wide, and another zero could have counted. Its energy hasn't been tested against measurement.", "The remaining notes are on the crystal's structure and ground state.", "A real form can lie above another if it is made at high pressure or temperature. DFT can also misrank two forms, as r²SCAN puts rutile above anatase, and hcp Co above bcc."], "caution": "The crystal's structure or ground state is in some doubt; see the notes after the results.", "values": {"unscreened_plasma_energy_of_free_electrons_eV": 5.15, "least_unscreened_plasma_energy_over_polarisations_eV": 2.7, "polarisation_of_plasmon_and_onset": "along c", "lowest_plasmon_eV": 9.21, "interband_onset_eV": null, "reflectance_percent": {"450 nm": 46, "550 nm": 58, "633 nm": 61, "650 nm": 62}, "permittivity_at_633_nm": {"ε1": -4.0, "ε2": 21}, "interband_ε2": {"0.5 eV": 13, "0.75 eV": 19, "1 eV": 18, "1.25 eV": 21, "1.5 eV": 35, "2 eV": 20, "3 eV": 13, "5 eV": 8.9}, "plasmonic_quality_−ε1/ε2_at_633_nm": 0.2, "colour_CIELAB": {"L*": 81, "a*": -2, "b*": 10, "C*": 10}, "sunlight_absorbed_by_an_opaque_piece_percent": 39, "daylight_through_a_10_nm_film_percent": 24, "width_of_hyperbolic_range_eV": 0.69, "absorption_of_a_small_sphere_in_water_um2_per_um3": {"400 to 700 nm": 17, "700 to 1350 nm": 2.8}, "mean_interband_ε2_from_800_to_2500_nm": 21}, "structure": {"cell": {"a": 5.705, "c": 4.458}, "sites": [["Rh", "3f", 0.5, 0, 0], ["Pb", "1a", 0, 0, 0], ["Pb", "2d", "1/3", "2/3", 0.5]], "relaxed_in": "r²SCAN", "starting_structure": "a measured one from the Crystallography Open Database"}, "ground_state": {"method": "r²SCAN", "program": "dft", "energy_above_hull_meV_per_atom": 9, "magnetic_order": "none"}, "notes_on_the_results": {"notes": ["The free electrons' plasma energy is 5.15 eV (2.7 across c and 8.1 along c). The plasmon is given for light polarised along c, where the crystal conducts best. That polarisation's ε₁ first rises through zero at 4.37 eV, but with an ε₂ of 6.0 that is too damped to count as a plasmon. The lowest zero that is sharp, or has little loss, is the plasmon at 9.21 eV.", "Up to 8 eV, the mean ε₂ of the transitions between bands has a local peak of 37 at 1.6 eV. For light polarised along c, the ε₂ of the transitions between bands is already over 1 at 0.3 eV, the lowest energy that is looked at, so no onset is given. A clear window, in which it stays under 1 just above the plasmon, is looked for only where the plasmon lies under 5 eV.", "At 633 nm, depending on the polarisation, it reflects 58% across c and 67% along c, a contrast of 10 points by the unrounded values.", "The absorption of a small sphere of it in water has no strong, clear peak between 0.5 and 5 eV, but rises to 58 μm² per μm³ by 5 eV. The sphere's plasmon needs ε₁ near −3.5 and a small ε₂.", "From 0.71 eV to 1.40 eV the crystal is hyperbolic: ε₁ is negative for one polarisation and positive for another, and in both larger in size than ε₂. The loss matters least at 1.06 eV, where ε is 26 + 18i across c and −49 + 26i along c. Its lower end is set by the positive ε₁, and just beyond it ε is 19 + 19i across c. Its upper end is set by the positive ε₁, and just beyond it ε is 34 + 35i across c.", "The remaining notes are on the crystal's structure and ground state.", "The crystal lies 9 meV per atom above another structure of this formula, one from our own calculations in space group P-62m."]}, "run_times": {"this_property": ["r²SCAN single point with independent-particle optics (6 atoms, 640 k-points, 52 empty bands): 16 min on 4 vCPUs (AMD EPYC)."]}}